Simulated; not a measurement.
{"formula": "Al2TeSe2", "space_group": "I4_1md", "property": "point defect", "of": {"defect": "N on Te's site"}, "method": {"name": "HSE06 supercell at one k-point, with the atoms held where r²SCAN+rVV10 left them after a search in PBEsol, and corrected for its size", "program": "VASP 6.6.1, with our DFT code for the band gap and the permittivities, and pydefect 0.10.1 for the correction"}, "notes": ["Charges from +1 to −1 were calculated, in a supercell of 50 atoms whose images lie 10.7 Å apart. There, at one mean-value k-point, away from Γ, VASP relaxed nine defect structures with PBEsol, and then, with r²SCAN+rVV10, the best at each charge that the defect held. A relaxation stops, often at its first step in the second functional, once it is predicted to gain under 4 meV more in the first or 8 meV in the second, and that gain is counted. One that runs out of steps may have up to 50 meV left. The size correction (after Kumagai and Oba) uses a static permittivity of 6.8 to 8.1 by axis.", "Only the nearest neighbours are listed, so longer bonds may be left out.", "The remaining notes are on the crystal's structure and ground state.", "The gap in r²SCAN+rVV10 is typically 20 to 30% too narrow, by our tests.", "With spin–orbit coupling a gap in r²SCAN+rVV10 is usually too narrow, so it needn't be nearer the real one than the gap without."], "caution": "Some of these results are doubtful; see the notes after them.", "structure": {"cell": {"a": 7.27, "c": 10.669}, "sites": [["Al", "8b", 0, 0.2213, 0], ["Te", "4a", 0, 0, 0.6017], ["Se", "8b", 0, 0.25, 0.2249]], "relaxed_in": "r²SCAN+rVV10", "starting_structure": "a calculated one, made by putting other elements into a structure from the Materials Project or the Crystallography Open Database and relaxing it with the learned potential PET-OMat"}, "values": {"host_band_gap_eV": 3.29, "stable_charges": [0, -1], "transition_levels": [{"charges": "0/-1", "above_valence_band_eV": 1.09, "below_conduction_band_eV": 2.19}]}, "ground_state": {"method": "r²SCAN+rVV10", "program": "our DFT code", "energy_above_hull_meV_per_atom": 0, "magnetic_order": "none"}, "notes_on_the_results": {"notes": ["VASP then ran HSE06 on two of the defect's structures and on the perfect cell, with the atoms held. Those are the states that were stable in r²SCAN or might become so, and the hybrid hasn't tested any other charge. The valence-band top is the perfect cell's highest level, moved by r²SCAN's step from its k-point to the true top, and the gap of 3.3 eV is HSE06's by our DFT code. These values leave out spin–orbit coupling, which narrows the ground state's gap by 0.12 eV.", "As the Fermi level rises through the gap, the defect's charge goes from 0 to −1. (0/−1) lies 1.09 eV above the valence-band top and 2.19 eV below the conduction-band bottom. No positive state was found to be stable in the gap.", "Counting from the valence-band top, the study from r²SCAN+rVV10's energies, in the same gap, has (0/−1) at 1.05 eV.", "At a charge of −1, it has 2 Al at 1.74 Å, where Te had 2 Al at 2.57 Å, and lies 1.2 Å off the site. At a charge of 0, with one unpaired electron and 80% of the atoms' spin on one N, it has 2 Al at 1.80 Å, where Te had 2 Al at 2.57 Å, and lies 1.3 Å off the site.", "HSE06 often makes so wide a gap too narrow, by a few tenths of an eV or, in the widest, by over 2 eV, so levels may lie further from one edge or both than is given, and one just inside the true gap may be missed."], "on_the_method": {"known_error": "Only two deep acceptors' levels were checked, which were 0.06 and 0.13 eV deeper than measured."}}, "run_times": {"this_property": ["Our DFT code, r²SCAN single point, 2 runs (10 atoms): 10 s (75 k-points) and 13 s (5×5×5 k-mesh) on 4 vCPUs (AMD EPYC).", "Our DFT code, r²SCAN single point with band energies, 2 runs (10 atoms, 75 k-points): 21 s (bands at 43 k-points) and 21 s (bands at 28 k-points) on 4 vCPUs (AMD EPYC).", "Our DFT code, HSE06 single point with band energies (10 atoms, 75 k-points, bands at 2 k-points): 1.7 min on 16 vCPUs (Intel Xeon).", "Our DFT code, r²SCAN single point with band energies (10 atoms, 75 k-points, bands at 4 k-points): 13 s on 4 vCPUs (Intel Xeon).", "Our DFT code, r²SCAN DFPT Γ-point phonons, permittivity and Born charges with their ground state (10 atoms, 75 k-points, further k-points of its own for the field's response): 65 s on 16 vCPUs (Intel Xeon).", "pydefect, finite-size charge corrections, 9 runs: 1 to 2 s each on 4 vCPUs (AMD EPYC), summing to 16 s.", "Its runs, timed or not, include those on the perfect crystal, and the semilocal search for the defect's structures."]}}